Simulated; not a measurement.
{"formula": "RhSb2", "space_group": "P2_1/c", "property": "phonon spectrum", "method": {"name": "harmonic phonons by finite displacements in r²SCAN", "program": "The DFT code for the forces and phonopy 4.13 for the interpolation, with our own scripts for the force constants and sums", "known_error": "In our tests on crystals that r²SCAN makes metals without moments, the entropy at 298 K was typically 2% from the measured one and at worst 13% too low (13 crystals), the highest optical frequency at Γ, without any longitudinal shift, typically 4% and at worst 14% (14), and the zone's boundary wasn't tested."}, "notes": ["The force constants are from frozen waves at 8 distinct wavevectors, on a superlattice that is at least 13 Å across.", "The sums over the modes are given whether or not the crystal survives to each temperature, and leave out anharmonicity and thermal expansion.", "The k-points can move a metal's low modes far: in our tests a denser mesh raised one by half in one metal, and made a large imaginary one real in another.", "An instability that the Fermi surface causes between the calculated wavevectors could be missed, as could a weak one to a uniform strain.", "The Debye temperature is that of a Debye spectrum with the same mean frequency, and can lie far from the usual one, which rests on the sound waves.", "The dispersion's lines are in the reciprocal axes of the conventional cell, and run from Γ up to the wave that doubles the primitive cell. A point with * is interpolated, which is least sure for the lowest branches, and can make a real mode imaginary. Without the LO–TO splitting, its longitudinal modes may be too low at ζ = 0, and any interpolated point is less sure.", "Wavevectors q are in the reciprocal axes of the conventional cell.", "The values leave out spin–orbit coupling."], "caution": "Some of these results are doubtful; see the notes after them.", "structure": {"cell": {"a": 6.661, "b": 6.606, "c": 6.738, "beta": 116.21}, "sites": [["Rh", "4e", 0.2288, -0.0001, 0.2133], ["Sb", "4e", 0.1552, 0.1378, 0.8252], ["Sb", "4e", 0.349, 0.6357, 0.1274]], "relaxed_in": "r²SCAN", "starting_structure": "a measured one from the Crystallography Open Database"}, "values": {"has_imaginary_modes": false, "highest_frequency_cm-1": 236, "optical_frequencies_at_gamma_cm-1": [68, 69, 96, 96, 98, 101, 114, 122, 128, 134, 135, 142, 151, 162, 167, 173, 174, 174, 176, 180, 186, 186, 189, 190, 192, 194, 198, 200, 202, 223, 224, 225, 232], "frequencies_at_zone_boundary_cm-1": {"q = (1/2, 0, 0)": [44, 59, 62, 62, 104, 107, 110, 113, 115, 115, 116, 117, 127, 129, 135, 138, 151, 155, 166, 176, 176, 180, 183, 188, 188, 195, 196, 201, 203, 203, 205, 214, 225, 226, 229, 235], "q = (0, 0, 1/2)": [54, 54, 63, 63, 104, 104, 114, 114, 114, 114, 117, 117, 125, 125, 139, 139, 152, 152, 170, 170, 181, 181, 184, 184, 190, 190, 197, 197, 203, 203, 212, 212, 223, 223, 234, 234], "q = (0, 1/2, 0)": [60, 60, 74, 74, 90, 90, 103, 103, 122, 122, 124, 124, 126, 126, 129, 129, 140, 140, 170, 170, 177, 177, 186, 186, 188, 188, 200, 200, 207, 207, 208, 208, 221, 221, 232, 232], "q = (1/2, 0, 1/2)": [75, 75, 83, 83, 87, 87, 114, 114, 120, 120, 124, 124, 129, 129, 133, 133, 141, 141, 150, 150, 177, 177, 186, 186, 192, 192, 196, 196, 206, 206, 209, 209, 221, 221, 234, 234], "q = (1/2, 1/2, 1/2)": [77, 77, 89, 89, 94, 94, 98, 98, 108, 108, 118, 118, 134, 134, 142, 142, 158, 158, 166, 166, 166, 166, 185, 185, 186, 186, 194, 194, 208, 208, 216, 216, 222, 222, 231, 231], "q = (1/2, 1/2, 0)": [80, 80, 86, 86, 96, 96, 102, 102, 111, 111, 115, 115, 127, 127, 140, 140, 158, 158, 160, 160, 176, 176, 185, 185, 199, 199, 203, 203, 208, 208, 212, 212, 221, 221, 232, 232], "q = (0, 1/2, 1/2)": [83, 83, 83, 83, 98, 98, 100, 100, 111, 111, 113, 113, 133, 133, 136, 136, 159, 159, 160, 160, 174, 174, 186, 186, 197, 197, 200, 200, 208, 208, 215, 215, 221, 221, 231, 231]}, "dispersion_cm-1": {"(ζ, 0, 0)": {"ζ = 0": [0, 0, 0, 68, 69, 96, 96, 98, 101, 114, 122, 128, 134, 135, 142, 151, 162, 167, 173, 174, 174, 176, 180, 186, 186, 189, 190, 192, 194, 198, 200, 202, 223, 224, 225, 232], "ζ = 1/4*": [28, 36, 63, 69, 73, 99, 99, 104, 106, 115, 125, 126, 128, 132, 136, 150, 156, 161, 169, 175, 175, 180, 181, 185, 189, 192, 196, 197, 200, 202, 202, 205, 223, 225, 227, 234], "ζ = 1/2": [44, 59, 62, 62, 104, 107, 110, 113, 115, 115, 116, 117, 127, 129, 135, 138, 151, 155, 166, 176, 176, 180, 183, 188, 188, 195, 196, 201, 203, 203, 205, 214, 225, 226, 229, 235]}, "(0, ζ, 0)": {"ζ = 0": [0, 0, 0, 68, 69, 96, 96, 98, 101, 114, 122, 128, 134, 135, 142, 151, 162, 167, 173, 174, 174, 176, 180, 186, 186, 189, 190, 192, 194, 198, 200, 202, 223, 224, 225, 232], "ζ = 1/4*": [31, 42, 64, 77, 78, 86, 97, 102, 103, 116, 121, 127, 127, 131, 139, 145, 153, 161, 169, 170, 175, 176, 180, 182, 191, 192, 194, 196, 199, 203, 205, 210, 220, 224, 225, 233], "ζ = 1/2": [60, 60, 74, 74, 90, 90, 103, 103, 122, 122, 124, 124, 126, 126, 129, 129, 140, 140, 170, 170, 177, 177, 186, 186, 188, 188, 200, 200, 207, 207, 208, 208, 221, 221, 232, 232]}, "(0, 0, ζ)": {"ζ = 0": [0, 0, 0, 68, 69, 96, 96, 98, 101, 114, 122, 128, 134, 135, 142, 151, 162, 167, 173, 174, 174, 176, 180, 186, 186, 189, 190, 192, 194, 198, 200, 202, 223, 224, 225, 232], "ζ = 1/4*": [31, 36, 64, 67, 74, 97, 100, 103, 105, 117, 122, 125, 130, 132, 141, 148, 157, 162, 170, 173, 177, 179, 181, 185, 189, 190, 193, 197, 201, 201, 204, 205, 222, 225, 228, 233], "ζ = 1/2": [54, 54, 63, 63, 104, 104, 114, 114, 114, 114, 117, 117, 125, 125, 139, 139, 152, 152, 170, 170, 181, 181, 184, 184, 190, 190, 197, 197, 203, 203, 212, 212, 223, 223, 234, 234]}}, "density_of_states": {"bin_width_cm-1": 20, "percent_of_modes": [0, 1, 2, 6, 8, 14, 12, 7, 11, 16, 12, 11]}, "mean_frequency_cm-1": 154, "mean_frequency_by_element_cm-1": {"Rh": 177, "Sb": 143}, "debye_temperature_of_the_mean_frequency_K": 296, "widest_gap_cm-1": 0, "zero_point_energy_meV_per_atom": 28.7, "vibrational_free_energy_meV_per_atom": {"50 K": 28, "100 K": 24, "200 K": 5, "298 K": -26, "600 K": -164, "1000 K": -406}, "vibrational_entropy_J_per_K_mol_atoms": {"50 K": 3.2, "100 K": 11.6, "200 K": 25.4, "298 K": 34.6, "600 K": 51.6, "1000 K": 64.2}, "isochoric_heat_capacity_J_per_K_mol_atoms": {"50 K": 7.4, "100 K": 16.7, "200 K": 22.3, "298 K": 23.7, "600 K": 24.6, "1000 K": 24.8}, "isochoric_specific_heat_at_298_K_J_per_g_K": 0.205, "mean_on_site_force_constant_N_per_m": {"Rh": 204, "Sb": 163}, "rms_displacement_along_one_axis_at_298_K_Å": {"Rh": 0.063, "Sb": 0.07}, "rms_displacement_along_one_axis_at_0_K_Å": {"Rh": 0.033, "Sb": 0.034}, "rms_displacement_by_axis_at_298_K_Å": {"Rh": {"a": 0.064, "b": 0.061, "c": 0.063}, "Sb": {"a": 0.07, "b": 0.067, "c": 0.07}}}, "ground_state": {"method": "r²SCAN", "program": "dft", "energy_above_hull_meV_per_atom": 0, "magnetic_order": "none"}, "notes_on_the_results": {"notes": ["With so small a gap the electrons are smeared by 0.15 eV, as a metal's are, which can put some of them across it.", "The band gap in r²SCAN is too small for Born charges, so the LO–TO splitting is left out near Γ, and the top of each band of modes may be too low. So may the highest frequency, and any gap between the bands may be too wide or not be real.", "The zone's boundary is listed only where a wave doubles the cell. The softest mode there has 74% of its kinetic energy on Sb and 26% on Rh, and moves the atoms mostly along c. Sb moves furthest.", "The spectrum has no gap wider than 6 cm⁻¹.", "It's calculated as a metal, without LO–TO splitting, so if the real crystal has a gap, the top of each band of modes may be too low.", "The remaining notes are on the crystal's structure and ground state.", "In r²SCAN, a gap as narrow as this crystal's is often half the real one, or less."]}, "run_times": {"this_property": ["r²SCAN single point, 82 runs: from 16 s (12 atoms, 256 k-points) to 2.2 min (24 atoms, 128 k-points) on 16 vCPUs (AMD EPYC), summing to 94 min.", "phonopy, phonon spectrum and thermal properties from given force constants (12 atoms): 2 s on 4 vCPUs (AMD EPYC).", "phonopy, phonon density of states from given force constants (12 atoms): 2 s on 4 vCPUs (AMD EPYC).", "phonopy, phonon dispersion from given force constants (12 atoms): 2 s on 4 vCPUs (AMD EPYC).", "Together these used 25 vCPU-hours."]}}